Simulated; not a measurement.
{"material": "amorphous Sc₀.₈Ba₀.₂O₁.₄ on 4H-SiC", "family": "amorphous insulators on GaN and silicon carbide", "design": {"channel": "4H-SiC", "host": "Sc", "guest": "Ba", "share": 0.2, "nitrogen": 0}, "what": "one cell of amorphous Sc₀.₈Ba₀.₂O₁.₄", "formula": "Ba9Sc36O63", "method": "Quenched from the melt with the learned potential PET-MAD, which also gave the vibrations, and relaxed with its cell in r²SCAN (our DFT code). The gap with vibrations is from one snapshot, so its difference from the gap at rest is noisy. A gap is at Γ. It passes over one filled level for every 20 anions, and up to as many empty ones that are spread over fewer than ten atoms. Our DFT code is version 0.2.0, and VASP is version 6.6.1, in our patched build r10. PET-MAD gives forces in two ways, as the gradient of its energy and by a quicker direct prediction, which needn't agree with it. This cell was quenched with the gradient, and the glasses in the method's own check against measurements with the direct forces. The optical permittivity is from r²SCAN in VASP.", "check_against_measurements": {"summary": "Barriers for holes were compared with 18 photoemission values from three groups, mostly of simple oxides on GaN. A change of insulator within one group's values was 0.63 eV off, against 1.03 eV for predicting no change, but among the metal oxides alone it was hardly better than predicting no change. Barriers for electrons failed the same check (1.6 eV off, no better than no change), and oxynitrides, the interface's own dipole and the other properties are unchecked.", "properties": {"barrier for holes": {"bar": "missed, with an error in a change of 0.63 eV, where 0.5 was allowed and predicting no change gives 1.03", "least_change_taken_as_resolved": "0.65 eV"}}, "failed": {"barrier for electrons": "an error in a change of 1.63 eV, against a bar of 0.50 and 1.60 for predicting no change"}}, "known_limit": "Against 12 measured cases on GaN and SiC, ten of this method's conduction edges were within about 0.8 eV, as often high as low. MgO's was about 3 eV too low, and that of an oxide of Al and Ti 1.5 eV too high. So a change in the barrier for electrons between insulators was no better than predicting none.", "caveats": ["By our own rule, a cell is partly crystallised if its cations' strongest Bragg peak is over half a perfect crystal's. Glassy ones have 0.15 to 0.4 of it, and some lie between.", "The hybrid's gaps of these glasses can miss those of real films by about 2 eV either way. Silica's is 9.9 eV against a measured 8.9 (Afanas'ev and Stesmans, 2000), and MgO's barriers on GaN are 2.3 eV for holes and 0.1 for electrons, against a measured 1.2 and 2.8 (Supardan and colleagues, 2019)."], "quench_ps": 14.4, "partly_crystallised": false, "density_g_cm3": 4.035, "optical_permittivity_zz": 3.852, "gap_ev": {"r2scan": 4.258, "hse06": 5.267, "dielectric_dependent_pbe0": 6.093, "dielectric_dependent_pbe0_with_vibrations": 5.625}, "cations": {"Ba": {"anions_around": 6.667, "median_bond_angstrom": 2.773}, "Sc": {"anions_around": 5.278, "median_bond_angstrom": 2.075}}, "largest_force_left_ev_angstrom": 0.05, "structure_from_learned_potential": {"lattice_angstrom": [[11.692, 0.0, 0.0], [0.0, 11.692, 0.0], [0.0, 0.0, 11.692]], "sites_fractional": [["O", 0.9084, 0.5921, 0.6047], ["O", 0.1102, 0.421, 0.4909], ["Ba", 0.528, 0.9666, 0.009], ["O", 0.775, 0.7724, 0.3068], ["O", 0.519, 0.6029, 0.7597], ["Sc", 0.5268, 0.7695, 0.7918], ["O", 0.4676, 0.8455, 0.1691], ["Sc", 0.2909, 0.3958, 0.498], ["O", 0.5238, 0.1674, 0.2023], ["Sc", 0.2164, 0.1297, 0.9806], ["O", 0.0164, 0.4344, 0.0445], ["Sc", 0.2065, 0.6489, 0.3432], ["O", 0.8335, 0.3607, 0.5626], ["Sc", 0.8674, 0.3862, 0.1394], ["O", 0.0384, 0.1764, 0.9591], ["Sc", 0.9263, 0.2519, 0.6515], ["O", 0.8448, 0.6651, 0.8895], ["Sc", 0.0844, 0.5021, 0.6432], ["Sc", 0.8065, 0.8242, 0.9695], ["O", 0.4203, 0.3549, 0.8265], ["O", 0.536, 0.8089, 0.3814], ["O", 0.6246, 0.1663, 0.9307], ["Sc", 0.5346, 0.438, 0.7262], ["Sc", 0.0389, 0.3419, 0.9001], ["Sc", 0.7967, 0.961, 0.2241], ["Sc", 0.651, 0.2357, 0.0982], ["O", 0.1235, 0.5317, 0.2392], ["O", 0.9325, 0.756, 0.0969], ["Sc", 0.2286, 0.817, 0.5891], ["O", 0.6874, 0.6335, 0.4956], ["Sc", 0.6949, 0.8058, 0.474], ["Sc", 0.2904, 0.1129, 0.4736], ["Sc", 0.9662, 0.603, 0.0012], ["Ba", 0.5065, 0.4162, 0.2822], ["Ba", 0.1267, 0.8552, 0.0957], ["O", 0.1202, 0.1006, 0.4246], ["O", 0.4412, 0.7519, 0.9431], ["O", 0.2047, 0.3705, 0.922], ["O", 0.386, 0.1772, 0.0107], ["Ba", 0.7383, 0.9895, 0.7185], ["O", 0.1937, 0.1071, 0.1596], ["O", 0.5933, 0.242, 0.4204], ["Sc", 0.3446, 0.1879, 0.2068], ["Ba", 0.108, 0.0323, 0.7518], ["O", 0.4971, 0.0115, 0.7831], ["O", 0.0303, 0.7103, 0.3727], ["O", 0.0688, 0.8858, 0.5755], ["Ba", 0.2786, 0.6257, 0.8328], ["Ba", 0.6449, 0.5613, 0.9931], ["O", 0.593, 0.8478, 0.6188], ["Sc", 0.6131, 0.7717, 0.2291], ["O", 0.2984, 0.346, 0.1508], ["O", 0.3208, 0.5316, 0.3977], ["Sc", 0.5032, 0.2462, 0.5613], ["O", 0.7911, 0.1004, 0.1216], ["O", 0.7054, 0.4514, 0.7919], ["O", 0.2829, 0.1559, 0.8142], ["O", 0.9869, 0.4908, 0.8068], ["Sc", 0.4454, 0.9521, 0.6364], ["Sc", 0.389, 0.3634, 0.0036], ["O", 0.7249, 0.3371, 0.2162], ["Sc", 0.2568, 0.3113, 0.7511], ["O", 0.8523, 0.8592, 0.5249], ["O", 0.5855, 0.2524, 0.7143], ["Sc", 0.8406, 0.5564, 0.7621], ["O", 0.4765, 0.0773, 0.522], ["Sc", 0.4025, 0.6902, 0.0986], ["Sc", 0.1866, 0.4827, 0.0843], ["O", 0.2777, 0.739, 0.2165], ["O", 0.5447, 0.627, 0.1766], ["O", 0.1934, 0.9732, 0.9389], ["O", 0.889, 0.5089, 0.3453], ["O", 0.9126, 0.107, 0.5695], ["Sc", 0.0683, 0.1353, 0.2683], ["O", 0.9513, 0.0095, 0.2965], ["Sc", 0.7126, 0.2828, 0.8414], ["Ba", 0.4652, 0.6455, 0.5297], ["O", 0.0772, 0.294, 0.7227], ["Sc", 0.5417, 0.0888, 0.3565], ["O", 0.8473, 0.1935, 0.7927], ["Sc", 0.8754, 0.1253, 0.9705], ["O", 0.1322, 0.6356, 0.0023], ["O", 0.7062, 0.8626, 0.1071], ["O", 0.8782, 0.9653, 0.9085], ["O", 0.8083, 0.3044, 0.9941], ["Sc", 0.9835, 0.7385, 0.5352], ["O", 0.669, 0.8275, 0.8661], ["O", 0.3209, 0.2455, 0.5956], ["Sc", 0.4619, 0.1712, 0.8396], ["O", 0.2781, 0.9844, 0.594], ["O", 0.6911, 0.0054, 0.3467], ["O", 0.3701, 0.7927, 0.69], ["O", 0.8391, 0.5545, 0.1205], ["Sc", 0.898, 0.6696, 0.2509], ["O", 0.1271, 0.6694, 0.6229], ["O", 0.9849, 0.2886, 0.2575], ["Ba", 0.799, 0.2151, 0.3825], ["O", 0.2492, 0.4666, 0.6659], ["O", 0.368, 0.0296, 0.3261], ["Sc", 0.98, 0.9888, 0.473], ["O", 0.2891, 0.7756, 0.4405], ["O", 0.4784, 0.4207, 0.5645], ["O", 0.35, 0.5366, 0.0324], ["Sc", 0.3807, 0.8587, 0.3153], ["O", 0.5519, 0.3727, 0.0499], ["Sc", 0.8039, 0.5139, 0.4914], ["Sc", 0.0398, 0.4287, 0.3397], ["O", 0.3345, 0.2607, 0.3735]]}, "structure_after_r2scan": {"lattice_angstrom": [[11.59, 0.057, 0.133], [0.057, 11.62, 0.027], [0.133, 0.027, 11.805]], "sites_fractional": [["O", 0.9037, 0.5976, 0.607], ["O", 0.1089, 0.4223, 0.4905], ["Ba", 0.527, 0.9638, 0.0079], ["O", 0.7723, 0.777, 0.3051], ["O", 0.5177, 0.6042, 0.7562], ["Sc", 0.5275, 0.7717, 0.7891], ["O", 0.4649, 0.8445, 0.1691], ["Sc", 0.2899, 0.3953, 0.497], ["O", 0.524, 0.1666, 0.2027], ["Sc", 0.2189, 0.1311, 0.9803], ["O", 0.0147, 0.4367, 0.0389], ["Sc", 0.2035, 0.6489, 0.344], ["O", 0.8347, 0.362, 0.5628], ["Sc", 0.8684, 0.3849, 0.1388], ["O", 0.0389, 0.1742, 0.9622], ["Sc", 0.9305, 0.2542, 0.6519], ["O", 0.8537, 0.6627, 0.8947], ["Sc", 0.0841, 0.5076, 0.6391], ["Sc", 0.8065, 0.8249, 0.9672], ["O", 0.422, 0.3555, 0.8258], ["O", 0.5324, 0.8126, 0.3796], ["O", 0.6323, 0.1605, 0.9305], ["Sc", 0.5376, 0.4382, 0.7252], ["Sc", 0.0381, 0.338, 0.8982], ["Sc", 0.7987, 0.9558, 0.2238], ["Sc", 0.6532, 0.2318, 0.0982], ["O", 0.1195, 0.5326, 0.2378], ["O", 0.9309, 0.7616, 0.1039], ["Sc", 0.226, 0.82, 0.5898], ["O", 0.6843, 0.6374, 0.4908], ["Sc", 0.6908, 0.8117, 0.4716], ["Sc", 0.2887, 0.1146, 0.4729], ["Sc", 0.9668, 0.6097, 0.013], ["Ba", 0.5073, 0.4161, 0.281], ["Ba", 0.1262, 0.86, 0.1002], ["O", 0.1186, 0.1025, 0.4204], ["O", 0.4432, 0.7509, 0.9432], ["O", 0.2051, 0.3656, 0.9219], ["O", 0.3903, 0.1763, 0.0099], ["Ba", 0.7399, 0.9918, 0.7176], ["O", 0.1968, 0.1032, 0.1586], ["O", 0.5917, 0.2415, 0.4186], ["Sc", 0.3448, 0.1866, 0.207], ["Ba", 0.1057, 0.0327, 0.7577], ["O", 0.5007, 0.008, 0.7833], ["O", 0.0281, 0.7107, 0.3766], ["O", 0.0649, 0.8906, 0.577], ["Ba", 0.2816, 0.6236, 0.8329], ["Ba", 0.6441, 0.5628, 0.9927], ["O", 0.5908, 0.8481, 0.6187], ["Sc", 0.6106, 0.77, 0.2279], ["O", 0.2959, 0.3446, 0.1481], ["O", 0.321, 0.5318, 0.3973], ["Sc", 0.5064, 0.2452, 0.5635], ["O", 0.7922, 0.0966, 0.1198], ["O", 0.7065, 0.4535, 0.7933], ["O", 0.291, 0.1528, 0.8144], ["O", 0.9851, 0.4741, 0.7899], ["Sc", 0.4429, 0.9539, 0.6385], ["Sc", 0.3917, 0.3623, 0.0019], ["O", 0.7242, 0.3342, 0.2152], ["Sc", 0.2586, 0.3083, 0.7499], ["O", 0.8487, 0.8634, 0.5233], ["O", 0.5902, 0.2503, 0.7151], ["Sc", 0.843, 0.5569, 0.7647], ["O", 0.4772, 0.0768, 0.5218], ["Sc", 0.3997, 0.6901, 0.0985], ["Sc", 0.1849, 0.4795, 0.0828], ["O", 0.2744, 0.7394, 0.2178], ["O", 0.5416, 0.6253, 0.1762], ["O", 0.1966, 0.9731, 0.9421], ["O", 0.8875, 0.5102, 0.3503], ["O", 0.9085, 0.1106, 0.5695], ["Sc", 0.0679, 0.1346, 0.2654], ["O", 0.9519, 0.0085, 0.2948], ["Sc", 0.7149, 0.284, 0.8441], ["Ba", 0.462, 0.6462, 0.53], ["O", 0.0843, 0.2749, 0.7267], ["Sc", 0.5415, 0.0873, 0.3569], ["O", 0.8526, 0.1959, 0.7941], ["Sc", 0.8741, 0.1238, 0.9684], ["O", 0.1346, 0.6378, 0.0048], ["O", 0.704, 0.8613, 0.1051], ["O", 0.8806, 0.9641, 0.904], ["O", 0.8101, 0.3044, 0.9943], ["Sc", 0.98, 0.7438, 0.5379], ["O", 0.6725, 0.8234, 0.8631], ["O", 0.3231, 0.2459, 0.5936], ["Sc", 0.4666, 0.1693, 0.8406], ["O", 0.275, 0.9873, 0.5936], ["O", 0.6934, 0.0047, 0.348], ["O", 0.3667, 0.7952, 0.6912], ["O", 0.8389, 0.5561, 0.1293], ["Sc", 0.8977, 0.6701, 0.2567], ["O", 0.1243, 0.6744, 0.625], ["O", 0.9848, 0.2906, 0.2549], ["Ba", 0.7995, 0.2164, 0.384], ["O", 0.2475, 0.466, 0.665], ["O", 0.3671, 0.0315, 0.3279], ["Sc", 0.9786, 0.9922, 0.4724], ["O", 0.2841, 0.7751, 0.4404], ["O", 0.4823, 0.4204, 0.5658], ["O", 0.3512, 0.5351, 0.0318], ["Sc", 0.3765, 0.8589, 0.3155], ["O", 0.5567, 0.3704, 0.0435], ["Sc", 0.8022, 0.5167, 0.4959], ["Sc", 0.0384, 0.4281, 0.3408], ["O", 0.3287, 0.2626, 0.3711]]}, "run_times": ["r²SCAN and HSE06 on the channel's crystal in our DFT code (8 atoms): 8 s on 16 vCPUs (Intel Xeon).", "melt and quench of the insulator on the channel with PET-MAD, 10 runs (276 atoms): 620 to 1,332 s each on 16 vCPUs (AMD EPYC, Intel Xeon).", "r²SCAN relaxation of the stack in our DFT code, 10 runs (372 atoms): 246 to 1,023 s each on 16 vCPUs (AMD EPYC, Intel Xeon).", "melt, quench and vibrations of the glass with PET-MAD, on its energy's gradient, 6 runs (108 atoms): 1,756 to 2,033 s each on 4 vCPUs (Intel Xeon).", "r²SCAN relaxation of the glass in our DFT code, 6 runs (108 atoms): 149 to 285 s each on 16 vCPUs (AMD EPYC, Intel Xeon).", "levels of the glass in our DFT code, once with HSE06 and twice with dielectric-dependent PBE0, 6 runs (108 atoms): 293 to 520 s each on 16 vCPUs (AMD EPYC, Intel Xeon)."]}